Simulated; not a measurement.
{"formula": "Li2SrNpBr8", "space_group": "P-1", "property": "refractive index and optical absorption", "method": {"name": "r²SCAN+rVV10 by independent particles, moved to HSE06's gap, without excitons, local fields, phonons or spin–orbit coupling", "program": "dft", "known_error": "We have no test on magnets, and in our tests on 54 other crystals with direct gaps over 1.2 eV, it missed the refractive index measured below the gap by 3% on average."}, "notes": ["In a magnet one shift for all transitions is crude, and those within an ion's own shell, which colour many such crystals, are missing. With Np, spin–orbit coupling could lower the edge by anything from almost nothing to about 1.2 eV, and no value from this spectrum is corrected for that. If p, d or f levels of Np form a band edge, spin–orbit coupling mixes them, which can brighten a weak or forbidden transition, though not one that parity forbids, and can shrink the spread between polarisations. r²SCAN+rVV10 misplaces the f levels of Np, so the transitions from or to them are unreliable.", "Spin–orbit coupling, which is left out, splits a partly filled f shell, and may change the gap and this spectrum markedly.", "The onsets share the error of HSE06's gap. We have no test on such magnets, and in our tests on four magnetic dioxides of actinides HSE06 missed the measured gap by 0.3 eV on average.", "Coordinates of k are in the reciprocal axes of the conventional cell.", "The remaining notes are on the crystal's structure and ground state.", "A partly filled 5f shell has several states in r²SCAN, and a calculation can end in one that is up to 0.1 eV per atom above the lowest, with another gap and another ranking of the magnetic orders.", "The ground state's moments on neptunium are the spins alone, without the orbital moments that spin–orbit coupling brings. The real moments on neptunium, and their order, may be quite different, or they may vanish.", "r²SCAN puts the filled 5f levels of neptunium too high and the empty ones too low, so the real gap may be much wider than r²SCAN's, as it was by 1.5 to 2 eV in our tests of three dioxides.", "r²SCAN+rVV10 can choose the wrong magnetic order, or give one to a crystal that really has none."], "caution": "The crystal's structure or ground state is in some doubt; see the notes after the results.", "values": {"refractive_index_at_long_wavelengths": 1.82, "electronic_permittivity": 3.3, "refractive_index_at_589_nm": 1.87, "refractive_index_at_589_nm_by_polarisation": {"at 53° from b": 1.83, "at 31° from c": 1.87, "at 33° from a": 1.9}, "birefringence_at_long_wavelengths": 0.056, "birefringence_at_589_nm": 0.071, "abbe_number": 19, "onset_of_direct_absorption_at_1_per_μm_eV": 3.1, "onset_above_band_gap_eV": 0.24, "onset_of_direct_absorption_at_10_per_μm_eV": 4.47, "direct_absorption_at_589_nm_per_μm": 0, "efficiency_of_an_ideal_solar_cell_0.5_μm_thick_by_direct_absorption_percent": 3.5}, "structure": {"cell": {"a": 6.744, "b": 6.924, "c": 8.801, "alpha": 71.39, "beta": 89.98, "gamma": 78.92}, "sites": [["Li", "2i", 0.4634, 0.3502, 0.176], ["Sr", "1a", 0, 0, 0], ["Np", "1b", 0, 0, 0.5], ["Br", "2i", 0.0975, 0.268, 0.2045], ["Br", "2i", 0.1267, 0.2333, 0.6681], ["Br", "2i", 0.3767, 0.7532, 0.5413], ["Br", "2i", 0.4164, 0.7361, 0.0663]], "relaxed_in": "r²SCAN+rVV10", "starting_structure": "a calculated one from the Alexandria database"}, "ground_state": {"method": "r²SCAN+rVV10", "program": "dft", "energy_above_hull_meV_per_atom": 53, "magnetic_order": "ferromagnetic", "kind_of_order_is_decided_in_this_method": false}, "notes_on_the_results": {"notes": ["Every transition is moved up by 1.28 eV, which makes the least direct gap 2.91 eV, as in HSE06. The band gap in HSE06 is 2.86 eV, and without a phonon or the flip of a spin nothing is absorbed between the two.", "The transition across r²SCAN+rVV10's least direct gap, at the zone-boundary point k = (0, 0.5, 0), is forbidden or nearly so: its Kane energy 2|p|²/m is under 0.01 eV. No transition at that point up to 3.0 eV higher has a mean Kane energy of 1 eV.", "Some polarisation reaches 1 per μm at 3.06 eV, and at 3.31 eV all of them do, a spread of 0.25 eV. The first polarisation lies at 12° from a and the last at 25° from c, 70° apart. In between, the strongest absorption falls back to 1.2 per μm, at 3.28 eV.", "Up to 10 eV, the mean ε₂, smoothed by 0.1 eV, has peaks of 0.65 at 3.5 eV, 0.81 at 4.5 eV and 2.3 at 6.1 eV.", "Sunlight (AM1.5G) offers 2.7 mA/cm² above the band gap of 2.86 eV, of which a film 500 nm thick on a mirror, with no reflection at its front, absorbs 1.5. With only the radiative loss of a perfect absorber with that gap, a film's efficiency would be 3.5%.", "The remaining notes are on the crystal's structure and ground state.", "The magnetic order is undecided, since the lowest states are too close to rank with confidence."]}, "run_times": {"this_property": ["HSE06 single point with band energies, 2 runs (12 atoms, 18 k-points, bands at 8 k-points, spin-polarised): 4.6 to 7.6 min each on 16 vCPUs (Intel Xeon).", "PBEsol+U single point, 2 runs (12 atoms, 12 k-points, spin-polarised): 19 s to 2.8 min each on 4 vCPUs (Intel Xeon).", "PBEsol+U search for the lowest filling of the orbitals (12 atoms, 12 k-points, spin-polarised, light settings): 2.3 min on 4 vCPUs (Intel Xeon).", "r²SCAN+rVV10 single point with independent-particle optics, 2 runs (12 atoms, 120 k-points, spin-polarised): 4.1 min (1 k-point for the optics, 41 empty bands) and 13 min (84 empty bands, k·p interpolation between the k-points) on 16 vCPUs (Intel Xeon).", "Together these used 8.1 vCPU-hours."]}}